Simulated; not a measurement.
{"formula": "Cs3RbTl2F6", "space_group": "C2/m", "property": "relaxed structure and formation energy", "method": {"name": "r²SCAN", "program": "our DFT code", "known_error": "On oxides and halides in our tests, it missed measured formation enthalpies by 0.07 eV per atom and volumes by 1% on average. Its competing phases and elements may have used any of our builds. Put on one zero, their energies agreed within 0.13 meV per atom in nine of ten, but about one magnetic run in fifty ended in another state."}, "notes": ["A learned potential took the relaxation's first steps, and DFT finished it. No distortion of lower symmetry was looked for, except any that an order of spins or orbitals brings, so the crystal may be unstable against one.", "The values with spin–orbit coupling rest on a further run, with no atom moved. All the others leave it out. In our tests on six compounds, our DFT code and VASP differed by 0.01 eV per atom on average in the coupling's effect on the formation energy.", "The hull is built from a list of measured and predicted phases of these elements, in the same method. Most of those were relaxed by a learned potential and then loosely by DFT, which in a few left the potential's cell as it was.", "Without spin–orbit coupling, which lowers free atoms of Tl, Pb, Bi and Po, the cohesive energy is too high.", "A label such as Cs1 counts that element's sites, in the structure's order.", "The formation energy is relative to bcc Cs, bcc Rb, hcp Tl and F₂ molecules.", "Our list of phases has no other structure of this formula, so none was compared.", "Without spin–orbit coupling, the gap in r²SCAN of a halide of Tl or Pb is typically about 10% too narrow.", "With spin–orbit coupling a gap in r²SCAN is usually too narrow, so it needn't be nearer the real one than the gap without."], "values": {"formation_energy_eV_per_atom": -2.506, "energy_above_hull_meV_per_atom": 32, "cohesive_energy_eV_per_atom": 3.53, "band_gap_eV": 4.35, "gap_is_direct": false, "least_direct_gap_eV": 4.5, "density_g_per_cm3": 5.72, "volume_Å3_per_atom": 24.36, "magnetic_order": "none", "formation_energy_with_spin_orbit_eV_per_atom": -2.475, "band_gap_with_spin_orbit_eV": 4.17, "least_direct_gap_with_spin_orbit_eV": 4.32, "dimensions_of_bonding": 3, "is_polar": false, "nearest_neighbours_Å": {"Tl–F": 2.8, "Rb–F": 2.83, "Cs–F": 2.95}, "neighbours": {"Cs1 and Cs2": "6 F at 2.95 to 3.01 Å [CsF₆ octahedron, angles 86 to 94°]", "Rb": "6 F (2 at 2.83 and 4 at 2.84 Å) [RbF₆ octahedron]", "Tl": "6 F (1 at 2.80, 2 at 2.81 and 3 at 2.84 Å) [TlF₆ octahedron, angles 87 to 93°]", "F1": "1 Rb at 2.83 Å, 2 Tl at 2.84 Å and 3 Cs (1 at 2.95 and 2 at 2.98 Å)", "F2": "3 Tl (2 at 2.81 and 1 at 2.84 Å) and 3 Cs at 2.97 Å", "F3": "1 Tl at 2.80 Å, 2 Rb at 2.84 Å and 3 Cs (2 at 2.97 and 1 at 3.01 Å)"}, "lowest_mixture_of_other_formulas": [{"formula": "Cs3TlF4", "space_group": "R3m", "share_of_atoms": 0.667, "formation_energy_eV_per_atom": -2.619, "structure_is_by_analogy": true}, {"formula": "RbF", "space_group": "Fm-3m", "share_of_atoms": 0.167, "formation_energy_eV_per_atom": -2.87, "structure_is_from": "the Materials Project"}, {"formula": "TlF", "space_group": "Pbcm", "share_of_atoms": 0.167, "formation_energy_eV_per_atom": -1.882, "structure_is_from": "the Materials Project"}], "energy_above_that_mixture_meV_per_atom": 32}, "structure": {"cell": {"a": 17.868, "b": 4.099, "c": 8.204, "beta": 103.32}, "sites": [["Cs", "2a", 0, 0, 0], ["Cs", "4i", 0.3326, 0, 0.6694], ["Rb", "2c", 0, 0, 0.5], ["Tl", "4i", 0.3338, 0, 0.1673], ["F", "4i", 0.1629, 0, 0.5913], ["F", "4i", 0.1704, 0, 0.0697], ["F", "4i", 0.4946, 0, 0.2583]], "relaxed_in": "r²SCAN", "before_relaxation": {"source": "a calculated one from the Alexandria database", "space_group": "C2/m", "cell": {"a": 18.186, "b": 4.171, "c": 8.35, "beta": 103.38}, "sites": [["Cs", "2a", 0, 0, 0], ["Cs", "4i", 0.3327, 0, 0.6686], ["Rb", "2c", 0, 0, 0.5], ["Tl", "4i", 0.3337, 0, 0.1671], ["F", "4i", 0.1635, 0, 0.5915], ["F", "4i", 0.1703, 0, 0.0721], ["F", "4i", 0.4956, 0, 0.2577]]}}, "notes_on_the_results": {"notes": ["Through its 6 F, Tl shares edges with 4 Tl. That count leaves out Cs and Rb.", "No moments survive from a start with parallel spins.", "The band gap is indirect, from a point near k = (0.36, 0.46, −0.52) to the zone-boundary point k = (1, 0, −0.5). The least direct gap lies at the zone-boundary point k = (1, 0, −0.5). Here k is in the reciprocal axes of the conventional cell."]}, "run_times": {"relaxation_and_ground_state": ["The learned potential PET-MAD, first guess at the structure, which DFT may not use (12 atoms): 11 s on 4 vCPUs (AMD EPYC).", "Our DFT code, r²SCAN single point, 3 runs (12 atoms): from 7 s (24 k-points) to 21 s (135 k-points) on 4 vCPUs, summing to 41 s.", "Our DFT code, r²SCAN relaxation (12 atoms, 36 k-points, 5 steps): 10 s on 4 vCPUs (Intel Xeon).", "Our DFT code, r²SCAN single point with band energies (12 atoms, 36 k-points, bands at 87 k-points): 6 s on 16 vCPUs (AMD EPYC).", "Our DFT code, r²SCAN single point with band energies, 2 runs (12 atoms, 36 k-points): 7 s (bands at 30 k-points) and 9 s (bands at 39 k-points) on 4 vCPUs (AMD EPYC).", "Our DFT code, r²SCAN+SOC single point with band energies, 2 runs (12 atoms, 24 k-points): 10 s (bands at 12 k-points) and 15 s (with a search for the band edges over many further k-points) on 16 vCPUs (Intel Xeon).", "Together these used 13 vCPU-minutes."]}}